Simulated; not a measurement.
{"series": "Al(CH3)3Br* + MoO2Br* → Al(CH3)2Br* + MoO2(CH3)Br*, on the clean faces of conductors", "what_changes": "the face", "about": "These values are gathered from the members' own records, and the series may have further members that aren't given here. A pair of members is compared in the methods that have both. The methods disagree on it if two put it in opposite orders, each by more than any stated margin, and it's otherwise too close to tell if one is within that margin. Signs are counted likewise. A percentage is null where the mean size is within the margin. Agreement between methods doesn't show that they're right.", "quantities": [{"quantity": "the barrier, as the rise from the reactants to the highest of them, the top and the products, in eV", "methods_and_checks": ["Plane-wave PAW DFT. rev-vdW-DF2 made the structures and vibrations, from starts that learned potentials proposed, and r²SCAN+rVV10, optB88-vdW and RPBE are single points on those structures. optB88-vdW is close kin to rev-vdW-DF2, so their agreement shows little, and RPBE has no dispersion, so it binds large fragments too weakly. A star marks what is adsorbed. Each fragment is alone in its cell on a clean face, where a film that grows is crowded and rough. Energies are electronic, with no zero-point energy unless they say so. Against 15 barriers of small molecules on Ru, Rh, Ir and NiAl, derived from measurements (three are those of functionals that match molecular beams, one of them RPBE), the mean absolute error was 0.41 eV (46% of the mean size) in rev-vdW-DF2, 0.50 (55%) in r²SCAN+rVV10, 0.35 (39%) in optB88-vdW and 0.16 (18%) in RPBE. On average rev-vdW-DF2 put the 7 from the gas 0.56 eV (77%) too low, the 5 splittings on the surface 0.29 eV (31%) too low and the 3 recombinations 0.28 eV (22%) too high. In rev-vdW-DF2, 29 differences between them of over 0.2 eV (0.87 on average) were 58% off, and 86% had the right sign. So rev-vdW-DF2 missed our pass mark (0.2 eV and 25%, with differences under 50% off and 85% right in sign). RPBE met it. Trends between faces are barely tested. No measured case had a halogen, a precursor or a large ligand, or was on Mo or a silicide. In all 26 whole reactions that were checked against tabulated enthalpies (of metal halides, carbonyls and RuO₄), all four methods put the way from the gaseous precursor to the film too far uphill, by a mean 1.6 to 1.9 eV a molecule (47% to 57% of the mean size). Their spread doesn't show this error, and how it's shared among the steps is unknown."], "members": [{"member": "Mo(110)", "note": "On the lowest proposed path DFT couldn't converge this step's saddle, so the barrier is only an estimate, which may be too high or too low. Further bonds part past its top. Al(CH3)3Br* has a pose 1.26 eV lower in rev-vdW-DF2 that counts as broken, though its Al–C distance is only 2.76 Å, so its energy depends on where a bond is taken to end. ", "r²SCAN+rVV10": 1.12, "RPBE": 0.92}, {"member": "Mo(111)", "note": "On the lowest proposed path DFT couldn't converge this step's saddle, so the barrier is only an estimate, which may be too high or too low. Further bonds part past its top. ", "rev-vdW-DF2": 0.1, "r²SCAN+rVV10": 0.03, "optB88-vdW": 0.35, "RPBE": 0.73}, {"member": "Mo(321)", "note": "On the lowest proposed path DFT couldn't converge this step's saddle, so the barrier is only an estimate, which may be too high or too low. Further bonds part past its top. The top had the program's warning on its electronic state: density in vacuum. ", "rev-vdW-DF2": 0.37, "r²SCAN+rVV10": 0.4, "optB88-vdW": 0.31, "RPBE": 0.38}]}, {"quantity": "the reaction's energy, in eV", "methods_and_checks": ["Plane-wave PAW DFT. rev-vdW-DF2 made the structures and vibrations, from starts that learned potentials proposed, and r²SCAN+rVV10, optB88-vdW and RPBE are single points on those structures. optB88-vdW is close kin to rev-vdW-DF2, so their agreement shows little, and RPBE has no dispersion, so it binds large fragments too weakly. A star marks what is adsorbed. Each fragment is alone in its cell on a clean face, where a film that grows is crowded and rough. Energies are electronic, with no zero-point energy unless they say so. Against 9 binding energies of H, O and small molecules on Ru, Rh and Ir, derived from measurements, the mean absolute error was 0.33 eV (29% of the mean size) in rev-vdW-DF2, 0.49 (43%) in r²SCAN+rVV10, 0.33 (29%) in optB88-vdW and 0.29 (25%) in RPBE. In rev-vdW-DF2, all of them were too strong. RPBE's error is mostly that of NH₃ and two alkanes, which it binds too weakly or not at all. In rev-vdW-DF2, 7 differences between them of over 0.2 eV (0.61 on average) were 25% off, and 100% had the right sign. So rev-vdW-DF2 missed our pass mark (0.2 eV and 25%, with differences under 50% off and 85% right in sign). Trends between faces are barely tested. No measured case had a halogen, a precursor or a large ligand, or was on Mo or a compound. In all 26 whole reactions that were checked against tabulated enthalpies (of metal halides, carbonyls and RuO₄), all four methods put the way from the gaseous precursor to the film too far uphill, by a mean 1.6 to 1.9 eV a molecule (47% to 57% of the mean size). Their spread doesn't show this error, and how it's shared among the steps is unknown."], "members": [{"member": "Mo(111)", "rev-vdW-DF2": -1.45, "r²SCAN+rVV10": -1.63, "optB88-vdW": -1.18, "RPBE": -1.03}, {"member": "Mo(321)", "rev-vdW-DF2": -0.85, "r²SCAN+rVV10": -1.0, "optB88-vdW": -0.62, "RPBE": -0.39}], "agreement": {"margin": 0.05, "all methods but RPBE": {"on_each_member's_sign": {"agree": 2, "disagree": 0}, "on_each_pair's_order": {"agree": 1, "disagree": 0}}, "all methods": {"on_each_member's_sign": {"agree": 2, "disagree": 0}, "on_each_pair's_order": {"agree": 1, "disagree": 0}}, "r²SCAN+rVV10 against rev-vdW-DF2": {"on_each_member's_sign": {"agree": 2, "disagree": 0}, "on_each_pair's_order": {"agree": 1, "disagree": 0}, "mean_difference": -0.165, "mean_absolute_difference_as_percent_of_the_mean_size": 14.3, "mean_absolute_difference_in_changes_between_members_as_percent_of_their_mean_size": 5.0}, "optB88-vdW against rev-vdW-DF2": {"on_each_member's_sign": {"agree": 2, "disagree": 0}, "on_each_pair's_order": {"agree": 1, "disagree": 0}, "mean_difference": 0.25, "mean_absolute_difference_as_percent_of_the_mean_size": 21.7, "mean_absolute_difference_in_changes_between_members_as_percent_of_their_mean_size": 6.7}, "RPBE against rev-vdW-DF2": {"on_each_member's_sign": {"agree": 2, "disagree": 0}, "on_each_pair's_order": {"agree": 1, "disagree": 0}, "mean_difference": 0.44, "mean_absolute_difference_as_percent_of_the_mean_size": 38.3, "mean_absolute_difference_in_changes_between_members_as_percent_of_their_mean_size": 6.7}}}]}